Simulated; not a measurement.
{"material": "amorphous Sc₂O₃ on SiGe", "family": "amorphous insulators on silicon, germanium and other cubic channels", "design": {"channel": "SiGe", "host": "Sc", "guest": null, "share": 0.5, "nitrogen": 0}, "what": "one periodic stack of amorphous Sc₂O₃ and SiGe(001), with two interfaces", "formula": "Sc50Ge44O91Si44", "method": "A stack is periodic, with two abrupt interfaces on SiGe(001), and has no native oxide, interlayer, hydrogen or fixed charge. The insulator has just enough extra anions to take the electrons of the faces' cut bonds. The channel is an unstrained, ordered cell of eight atoms, and not a random alloy. The insulator was melted and quenched between the faces by the learned potential PET-MAD, with every mass set to 25 u, under restraints that keep the channel whole, its back bonds free of anions, the anions apart and the film unpolarised. Then r²SCAN relaxed it for up to about eight steps at one k-point, with the channel's inner planes held, and lined up the two sides by the potentials at their atoms. The insulator's edges are medians over 6 cells of the glass alone, which PET-MAD quenched and r²SCAN relaxed. They are from PBE0 with 1/ε∞ of exact exchange, in one snapshot of PET-MAD's zero-point and 300 K vibrations. The channel's edges are HSE06's at r²SCAN's lattice, with the valence edge raised as spin–orbit coupling raises r²SCAN's. The code is our DFT code, but for the channel's lattice and spin–orbit shift and the glass's ε∞, which are VASP's.", "check_against_measurements": {"summary": "This method failed its check, against internal photoemission from one group on 12 channels and photoemission from seven groups on silicon. Between channels, a change in the insulator's conduction edge over the channel's valence edge was 0.68 eV off (root mean square), where 0.5 was allowed and predicting no change gives 0.70. A change of insulator was 0.69 eV off for electrons, against 0.64, and 0.87 for holes, against 0.92. Without silica, both were about twice as far off as predicting no change. Against internal photoemission, the conduction edges of insulators other than silica lay 0.5 eV too low on silicon, on average, and 0.5 eV too high on germanium. Barriers for holes were 0.7 eV too high on average, and Al₂O₃'s and HfO₂'s on silicon 0.9 to 2.3 eV too high. Nine of the alloy channels weren't compared, SiGe among them. The channel's gap, which the barrier for electrons subtracts, is unchecked, as are the density, the permittivity and the bonds.", "properties": {}}, "caveats": ["The potential feels no long-range field, and it sets where the ions near the interface end up, and so the interface's dipole. Melting eight pairs again in r²SCAN moved their mean barriers by up to 0.7 eV, and the standard errors leave that out.", "A stack has a gap if r²SCAN gives it over 0.3 eV at its one k-point. The others are averaged in, and the mean is unsound if they are the majority.", "By our own rule, a cell is partly crystallised if its cations' strongest Bragg peak is over half a perfect crystal's. Glassy ones have 0.15 to 0.4 of it, and some lie between.", "The hybrid's gaps of these glasses can miss those of real films by about 2 eV either way. Silica's is 9.9 eV against a measured 8.9 (Afanas'ev and Stesmans, 2000)."], "this_stack": {"electron_barrier_ev": 1.576, "hole_barrier_ev": 3.321, "r2scan_gap_at_one_k_point_ev": 0.907}, "mean_of_all_stacks": {"electron_barrier_ev": 1.944, "hole_barrier_ev": 2.953, "percent_with_a_gap": 90.0}, "partly_crystallised": false, "strongest_bragg_peak_of_the_cations": 0.243, "mean_atom_of_the_channel_faces": {"bonds_to_insulator_anions": 2.062, "bonds_to_insulator_cations": 0.0, "bonds_along_the_face": 0.0, "share_with_under_four_bonds": 0.0}, "largest_force_left_ev_angstrom": 0.095, "quench_ps": 14.1, "structure_from_learned_potential": {"lattice_angstrom": [[11.106, 0.0, 0.0], [0.0, 11.106, 0.0], [0.0, 0.0, 31.487]], "sites_fractional": [["Si", 0.0014, 0.9687, 0.4506], ["Ge", 0.2824, 0.2435, 0.4347], ["Si", 0.0268, 0.505, 0.453], ["Ge", 0.2223, 0.7291, 0.4382], ["Si", 0.581, 0.9925, 0.4586], ["Ge", 0.7271, 0.2516, 0.4406], ["Si", 0.4772, 0.4817, 0.4412], ["Ge", 0.7826, 0.7619, 0.4368], ["Si", 0.1236, 0.37, 0.4019], ["Ge", 0.4072, 0.0973, 0.3967], ["Si", 0.1149, 0.8743, 0.3958], ["Ge", 0.376, 0.6233, 0.3969], ["Si", 0.615, 0.3821, 0.3949], ["Ge", 0.8871, 0.1217, 0.4051], ["Si", 0.6315, 0.8797, 0.3979], ["Ge", 0.8984, 0.6104, 0.3998], ["Si", 0.0028, 0.248, 0.3563], ["Ge", 0.2492, 0.0027, 0.354], ["Si", 0.0012, 0.7463, 0.3524], ["Ge", 0.2437, 0.4969, 0.3539], ["Si", 0.5001, 0.2473, 0.352], ["Ge", 0.7543, 0.0073, 0.3546], ["Si", 0.5043, 0.7518, 0.3547], ["Ge", 0.7512, 0.5039, 0.3544], ["Si", 0.1223, 0.125, 0.3086], ["Ge", 0.3778, 0.375, 0.3086], ["Si", 0.1223, 0.625, 0.3086], ["Ge", 0.3778, 0.875, 0.3086], ["Si", 0.6223, 0.125, 0.3086], ["Ge", 0.8778, 0.375, 0.3086], ["Si", 0.6223, 0.625, 0.3086], ["Ge", 0.8778, 0.875, 0.3086], ["Si", 0.0027, 0.0, 0.2645], ["Ge", 0.2472, 0.25, 0.2645], ["Si", 0.0027, 0.5, 0.2645], ["Ge", 0.2472, 0.75, 0.2645], ["Si", 0.5027, 0.0, 0.2645], ["Ge", 0.7472, 0.25, 0.2645], ["Si", 0.5027, 0.5, 0.2645], ["Ge", 0.7472, 0.75, 0.2645], ["Si", 0.1223, 0.375, 0.2204], ["Ge", 0.3778, 0.125, 0.2204], ["Si", 0.1223, 0.875, 0.2204], ["Ge", 0.3778, 0.625, 0.2204], ["Si", 0.6223, 0.375, 0.2204], ["Ge", 0.8778, 0.125, 0.2204], ["Si", 0.6223, 0.875, 0.2204], ["Ge", 0.8778, 0.625, 0.2204], ["Si", 0.0027, 0.25, 0.1764], ["Ge", 0.2472, 0.0, 0.1764], ["Si", 0.0027, 0.75, 0.1764], ["Ge", 0.2472, 0.5, 0.1764], ["Si", 0.5027, 0.25, 0.1764], ["Ge", 0.7472, 0.0, 0.1764], ["Si", 0.5027, 0.75, 0.1764], ["Ge", 0.7472, 0.5, 0.1764], ["Si", 0.1223, 0.125, 0.1323], ["Ge", 0.3778, 0.375, 0.1323], ["Si", 0.1223, 0.625, 0.1323], ["Ge", 0.3778, 0.875, 0.1323], ["Si", 0.6223, 0.125, 0.1323], ["Ge", 0.8778, 0.375, 0.1323], ["Si", 0.6223, 0.625, 0.1323], ["Ge", 0.8778, 0.875, 0.1323], ["Si", 0.002, 0.0012, 0.0864], ["Ge", 0.2461, 0.2497, 0.0883], ["Si", 0.9981, 0.5047, 0.0906], ["Ge", 0.2475, 0.7496, 0.0874], ["Si", 0.5021, 0.0019, 0.0892], ["Ge", 0.7448, 0.2534, 0.0858], ["Si", 0.5039, 0.5008, 0.0857], ["Ge", 0.7457, 0.7508, 0.086], ["Si", 0.1122, 0.3768, 0.0487], ["Ge", 0.3798, 0.1268, 0.0454], ["Si", 0.1211, 0.8727, 0.0424], ["Ge", 0.3818, 0.6298, 0.042], ["Si", 0.6185, 0.3785, 0.0379], ["Ge", 0.883, 0.1323, 0.0422], ["Si", 0.6171, 0.8801, 0.0435], ["Ge", 0.8792, 0.6225, 0.0434], ["Si", 0.985, 0.2803, 0.9991], ["Ge", 0.2635, 0.9909, 0.9999], ["Si", 0.0246, 0.722, 0.0006], ["Ge", 0.2292, 0.5077, 0.0046], ["Si", 0.5124, 0.2283, 0.997], ["Ge", 0.7301, 0.0263, 0.0012], ["Si", 0.4768, 0.7809, 0.9984], ["Ge", 0.7708, 0.4881, 0.9938], ["Sc", 0.2142, 0.0758, 0.5322], ["O", 0.7761, 0.0557, 0.722], ["O", 0.3493, 0.722, 0.6596], ["O", 0.8736, 0.2173, 0.5506], ["O", 0.3593, 0.1443, 0.6416], ["O", 0.0754, 0.0022, 0.8025], ["O", 0.2771, 0.7058, 0.8979], ["O", 0.3715, 0.8776, 0.9811], ["Sc", 0.1582, 0.3443, 0.7338], ["O", 0.2888, 0.9186, 0.7417], ["Sc", 0.4724, 0.1557, 0.8934], ["Sc", 0.0519, 0.5491, 0.8229], ["O", 0.5193, 0.4759, 0.8011], ["Sc", 0.8977, 0.8927, 0.9211], ["O", 0.1059, 0.3989, 0.7896], ["Sc", 0.6434, 0.901, 0.8507], ["O", 0.6023, 0.2766, 0.7616], ["O", 0.3581, 0.9901, 0.5632], ["O", 0.734, 0.3022, 0.4947], ["O", 0.0349, 0.7642, 0.6646], ["O", 0.0799, 0.7313, 0.8199], ["O", 0.8305, 0.3, 0.8048], ["Sc", 0.9617, 0.874, 0.8265], ["Sc", 0.4543, 0.0026, 0.6743], ["O", 0.6382, 0.7667, 0.7914], ["Sc", 0.4745, 0.1596, 0.7847], ["O", 0.4697, 0.1354, 0.7196], ["Sc", 0.7297, 0.1186, 0.5257], ["O", 0.5437, 0.7633, 0.8705], ["O", 0.8244, 0.9881, 0.5615], ["Sc", 0.4245, 0.8363, 0.9101], ["O", 0.2708, 0.7835, 0.4867], ["Sc", 0.8158, 0.831, 0.5298], ["O", 0.9597, 0.7715, 0.959], ["O", 0.4882, 0.6127, 0.7154], ["O", 0.6047, 0.5908, 0.6337], ["O", 0.2862, 0.477, 0.5445], ["O", 0.7271, 0.7059, 0.4865], ["O", 0.5967, 0.062, 0.5645], ["O", 0.1767, 0.6439, 0.7165], ["Sc", 0.1964, 0.8243, 0.6936], ["O", 0.0229, 0.9484, 0.8809], ["O", 0.0215, 0.4307, 0.7037], ["O", 0.7223, 0.4871, 0.7485], ["O", 0.2684, 0.2097, 0.4899], ["O", 0.0658, 0.9918, 0.6994], ["O", 0.0787, 0.0191, 0.4895], ["O", 0.954, 0.4575, 0.4936], ["Sc", 0.5117, 0.9084, 0.5388], ["O", 0.1957, 0.7159, 0.5822], ["Sc", 0.8923, 0.8701, 0.68], ["Sc", 0.9379, 0.1527, 0.8076], ["O", 0.5253, 0.7386, 0.9535], ["O", 0.2447, 0.4406, 0.9527], ["O", 0.1967, 0.4794, 0.8595], ["Sc", 0.8125, 0.6159, 0.89], ["O", 0.7848, 0.9887, 0.9514], ["O", 0.2859, 0.2374, 0.5669], ["Sc", 0.536, 0.6418, 0.8242], ["O", 0.7843, 0.3706, 0.6079], ["Sc", 0.0008, 0.6134, 0.7078], ["Sc", 0.9435, 0.1032, 0.592], ["Sc", 0.4481, 0.8551, 0.7661], ["O", 0.8115, 0.9817, 0.812], ["O", 0.9054, 0.7191, 0.5722], ["Sc", 0.2126, 0.3917, 0.5943], ["Sc", 0.6143, 0.4184, 0.6123], ["Sc", 0.1742, 0.0658, 0.7514], ["O", 0.1244, 0.6228, 0.9823], ["O", 0.5538, 0.3482, 0.6754], ["O", 0.8619, 0.0188, 0.6437], ["O", 0.0732, 0.2397, 0.9619], ["O", 0.0509, 0.4672, 0.6009], ["Sc", 0.881, 0.3813, 0.7496], ["Sc", 0.6513, 0.1989, 0.7005], ["Sc", 0.9271, 0.3918, 0.6447], ["Sc", 0.0356, 0.6542, 0.6067], ["O", 0.7264, 0.5611, 0.8363], ["O", 0.6025, 0.0911, 0.6497], ["Sc", 0.4495, 0.1511, 0.588], ["O", 0.5495, 0.8762, 0.7141], ["O", 0.2972, 0.4239, 0.6478], ["Sc", 0.1646, 0.57, 0.9118], ["Sc", 0.7147, 0.9248, 0.7573], ["O", 0.2856, 0.181, 0.7914], ["Sc", 0.206, 0.3093, 0.8334], ["O", 0.2423, 0.0629, 0.9509], ["O", 0.386, 0.3689, 0.4536], ["O", 0.0668, 0.2043, 0.8485], ["O", 0.6188, 0.1352, 0.9846], ["O", 0.5082, 0.8801, 0.626], ["Sc", 0.1654, 0.05, 0.8634], ["Sc", 0.38, 0.2797, 0.6836], ["Sc", 0.9278, 0.1362, 0.6946], ["O", 0.986, 0.5737, 0.8831], ["Sc", 0.6004, 0.6418, 0.5274], ["O", 0.0088, 0.2021, 0.7508], ["O", 0.3837, 0.7209, 0.8018], ["O", 0.8213, 0.2885, 0.6963], ["O", 0.4362, 0.7338, 0.5511], ["Sc", 0.7604, 0.6593, 0.61], ["O", 0.7504, 0.5478, 0.9431], ["O", 0.2696, 0.9368, 0.6513], ["O", 0.0163, 0.2141, 0.6424], ["O", 0.5343, 0.9895, 0.8936], ["O", 0.4564, 0.9672, 0.4826], ["O", 0.3408, 0.4059, 0.7299], ["Sc", 0.5454, 0.7327, 0.6688], ["Sc", 0.2486, 0.7693, 0.8394], ["Sc", 0.6572, 0.3635, 0.8155], ["O", 0.6216, 0.1363, 0.4614], ["O", 0.9377, 0.5658, 0.769], ["O", 0.896, 0.5817, 0.6514], ["O", 0.2148, 0.1936, 0.7033], ["O", 0.7386, 0.8047, 0.6512], ["O", 0.5472, 0.2332, 0.8442], ["O", 0.8439, 0.7914, 0.7385], ["Sc", 0.2797, 0.6582, 0.5303], ["O", 0.5041, 0.529, 0.4891], ["Sc", 0.3231, 0.5641, 0.6912], ["O", 0.8144, 0.8027, 0.8734], ["Sc", 0.2436, 0.2469, 0.9427], ["Sc", 0.3368, 0.825, 0.6051], ["Sc", 0.3809, 0.3441, 0.5217], ["Sc", 0.8332, 0.3917, 0.5377], ["Sc", 0.1768, 0.0938, 0.6465], ["O", 0.5479, 0.9879, 0.7959], ["O", 0.6688, 0.7904, 0.5651], ["O", 0.5116, 0.3174, 0.5696], ["Sc", 0.5401, 0.452, 0.7371], ["O", 0.8789, 0.3695, 0.9835], ["O", 0.1325, 0.6042, 0.4652], ["O", 0.7019, 0.5289, 0.5584], ["O", 0.2979, 0.9281, 0.8608], ["Sc", 0.7723, 0.6388, 0.7749], ["O", 0.1135, 0.0563, 0.5853], ["O", 0.4384, 0.2495, 0.9526], ["O", 0.8994, 0.8651, 0.4661], ["O", 0.291, 0.203, 0.8831], ["Sc", 0.6898, 0.9587, 0.6149], ["O", 0.6789, 0.9475, 0.4963]]}, "structure_after_r2scan": {"lattice_angstrom": [[11.106, 0.0, 0.0], [0.0, 11.106, 0.0], [0.0, 0.0, 31.487]], "sites_fractional": [["Si", 0.0007, 0.9666, 0.4483], ["Ge", 0.2878, 0.2381, 0.4328], ["Si", 0.0284, 0.498, 0.4501], ["Ge", 0.2198, 0.7277, 0.4382], ["Si", 0.5893, 0.9831, 0.4568], ["Ge", 0.7222, 0.2437, 0.4394], ["Si", 0.4773, 0.4786, 0.4394], ["Ge", 0.7883, 0.7561, 0.4356], ["Si", 0.1273, 0.3622, 0.4015], ["Ge", 0.4097, 0.091, 0.3958], ["Si", 0.1167, 0.8719, 0.3949], ["Ge", 0.3761, 0.625, 0.3975], ["Si", 0.6154, 0.3777, 0.3942], ["Ge", 0.8855, 0.1202, 0.4053], ["Si", 0.6396, 0.8729, 0.3969], ["Ge", 0.9002, 0.6053, 0.3983], ["Si", 0.0021, 0.2467, 0.3556], ["Ge", 0.2487, 0.0016, 0.353], ["Si", 0.0006, 0.7456, 0.3517], ["Ge", 0.244, 0.496, 0.354], ["Si", 0.4974, 0.2448, 0.3514], ["Ge", 0.7548, 0.0061, 0.3539], ["Si", 0.5047, 0.7514, 0.3544], ["Ge", 0.7499, 0.5014, 0.3535], ["Si", 0.1223, 0.125, 0.3086], ["Ge", 0.3778, 0.375, 0.3086], ["Si", 0.1223, 0.625, 0.3086], ["Ge", 0.3778, 0.875, 0.3086], ["Si", 0.6223, 0.125, 0.3086], ["Ge", 0.8778, 0.375, 0.3086], ["Si", 0.6223, 0.625, 0.3086], ["Ge", 0.8778, 0.875, 0.3086], ["Si", 0.0027, 0.0, 0.2645], ["Ge", 0.2472, 0.25, 0.2645], ["Si", 0.0027, 0.5, 0.2645], ["Ge", 0.2472, 0.75, 0.2645], ["Si", 0.5027, 0.0, 0.2645], ["Ge", 0.7472, 0.25, 0.2645], ["Si", 0.5027, 0.5, 0.2645], ["Ge", 0.7472, 0.75, 0.2645], ["Si", 0.1223, 0.375, 0.2204], ["Ge", 0.3778, 0.125, 0.2204], ["Si", 0.1223, 0.875, 0.2204], ["Ge", 0.3778, 0.625, 0.2204], ["Si", 0.6223, 0.375, 0.2204], ["Ge", 0.8778, 0.125, 0.2204], ["Si", 0.6223, 0.875, 0.2204], ["Ge", 0.8778, 0.625, 0.2204], ["Si", 0.0027, 0.25, 0.1764], ["Ge", 0.2472, 0.0, 0.1764], ["Si", 0.0027, 0.75, 0.1764], ["Ge", 0.2472, 0.5, 0.1764], ["Si", 0.5027, 0.25, 0.1764], ["Ge", 0.7472, 0.0, 0.1764], ["Si", 0.5027, 0.75, 0.1764], ["Ge", 0.7472, 0.5, 0.1764], ["Si", 0.1223, 0.125, 0.1323], ["Ge", 0.3778, 0.375, 0.1323], ["Si", 0.1223, 0.625, 0.1323], ["Ge", 0.3778, 0.875, 0.1323], ["Si", 0.6223, 0.125, 0.1323], ["Ge", 0.8778, 0.375, 0.1323], ["Si", 0.6223, 0.625, 0.1323], ["Ge", 0.8778, 0.875, 0.1323], ["Si", 0.0013, 0.0012, 0.0863], ["Ge", 0.2462, 0.2503, 0.0885], ["Si", 0.997, 0.5053, 0.0906], ["Ge", 0.2469, 0.7502, 0.0873], ["Si", 0.5008, 0.0019, 0.0887], ["Ge", 0.746, 0.2524, 0.086], ["Si", 0.504, 0.5008, 0.0857], ["Ge", 0.7455, 0.7508, 0.0862], ["Si", 0.1127, 0.3774, 0.0491], ["Ge", 0.3771, 0.1273, 0.0438], ["Si", 0.1188, 0.8718, 0.0414], ["Ge", 0.3818, 0.6305, 0.0417], ["Si", 0.6207, 0.377, 0.038], ["Ge", 0.8836, 0.1319, 0.0414], ["Si", 0.6175, 0.88, 0.0429], ["Ge", 0.8776, 0.622, 0.0428], ["Si", 0.9893, 0.2803, 0.9993], ["Ge", 0.261, 0.9881, 0.9987], ["Si", 0.0226, 0.7204, 0.9998], ["Ge", 0.228, 0.5103, 0.0056], ["Si", 0.5169, 0.2261, 0.9977], ["Ge", 0.7312, 0.0242, 0.0005], ["Si", 0.4763, 0.7817, 0.9985], ["Ge", 0.774, 0.4821, 0.9938], ["Sc", 0.2132, 0.0705, 0.5303], ["O", 0.7823, 0.044, 0.7209], ["O", 0.3525, 0.7177, 0.6582], ["O", 0.8751, 0.2136, 0.5498], ["O", 0.3637, 0.14, 0.6397], ["O", 0.0517, 0.9864, 0.7924], ["O", 0.2764, 0.7016, 0.8963], ["O", 0.3714, 0.8779, 0.9798], ["Sc", 0.1647, 0.3352, 0.7356], ["O", 0.2886, 0.9145, 0.741], ["Sc", 0.4759, 0.1547, 0.8934], ["Sc", 0.053, 0.5411, 0.8236], ["O", 0.5221, 0.4722, 0.7992], ["Sc", 0.8928, 0.8844, 0.9197], ["O", 0.098, 0.3871, 0.7909], ["Sc", 0.6425, 0.8964, 0.8494], ["O", 0.602, 0.2708, 0.7604], ["O", 0.3589, 0.986, 0.5605], ["O", 0.733, 0.2951, 0.4935], ["O", 0.0332, 0.7613, 0.665], ["O", 0.0808, 0.7238, 0.8199], ["O", 0.8316, 0.288, 0.8038], ["Sc", 0.9597, 0.8648, 0.8247], ["Sc", 0.4593, 0.9986, 0.6727], ["O", 0.6336, 0.7582, 0.7903], ["Sc", 0.4726, 0.1558, 0.783], ["O", 0.4716, 0.1308, 0.7181], ["Sc", 0.7321, 0.1142, 0.5247], ["O", 0.5444, 0.7583, 0.8703], ["O", 0.8252, 0.9837, 0.5615], ["Sc", 0.4263, 0.8304, 0.9099], ["O", 0.256, 0.7835, 0.4882], ["Sc", 0.8194, 0.8274, 0.5284], ["O", 0.9577, 0.7642, 0.9571], ["O", 0.4907, 0.6076, 0.7137], ["O", 0.6061, 0.5856, 0.6317], ["O", 0.286, 0.4732, 0.5427], ["O", 0.73, 0.7031, 0.4854], ["O", 0.5972, 0.0576, 0.5631], ["O", 0.1785, 0.6418, 0.7148], ["Sc", 0.1966, 0.8223, 0.6925], ["O", 0.0199, 0.9391, 0.8797], ["O", 0.0286, 0.4257, 0.704], ["O", 0.7258, 0.4771, 0.7484], ["O", 0.2776, 0.2002, 0.4881], ["O", 0.0725, 0.9907, 0.6964], ["O", 0.0755, 0.0185, 0.4878], ["O", 0.9539, 0.4516, 0.4907], ["Sc", 0.5148, 0.9014, 0.5383], ["O", 0.1976, 0.7107, 0.5823], ["Sc", 0.8883, 0.8656, 0.6805], ["Sc", 0.9407, 0.1372, 0.8067], ["O", 0.5252, 0.737, 0.9538], ["O", 0.2481, 0.442, 0.9537], ["O", 0.193, 0.4674, 0.8608], ["Sc", 0.811, 0.6091, 0.8901], ["O", 0.7859, 0.9862, 0.9504], ["O", 0.284, 0.2341, 0.5651], ["Sc", 0.5316, 0.6372, 0.824], ["O", 0.7866, 0.3678, 0.6076], ["Sc", 0.0026, 0.6078, 0.7083], ["Sc", 0.9453, 0.0989, 0.5911], ["Sc", 0.4478, 0.8485, 0.7643], ["O", 0.8028, 0.9711, 0.8125], ["O", 0.9075, 0.7141, 0.5717], ["Sc", 0.2146, 0.3893, 0.5929], ["Sc", 0.6156, 0.412, 0.6114], ["Sc", 0.1699, 0.0597, 0.7506], ["O", 0.1244, 0.6227, 0.9816], ["O", 0.5583, 0.3413, 0.6741], ["O", 0.8648, 0.013, 0.6429], ["O", 0.0803, 0.2376, 0.9626], ["O", 0.0538, 0.4645, 0.601], ["Sc", 0.8896, 0.3727, 0.7507], ["Sc", 0.6546, 0.1941, 0.7001], ["Sc", 0.9297, 0.387, 0.6448], ["Sc", 0.0372, 0.6515, 0.6073], ["O", 0.7275, 0.5529, 0.8359], ["O", 0.6094, 0.0834, 0.6499], ["Sc", 0.4469, 0.1467, 0.585], ["O", 0.5504, 0.8706, 0.7123], ["O", 0.305, 0.4207, 0.6454], ["Sc", 0.1636, 0.5663, 0.9115], ["Sc", 0.7131, 0.9171, 0.7569], ["O", 0.2835, 0.1883, 0.7872], ["Sc", 0.2019, 0.2942, 0.8343], ["O", 0.2325, 0.0553, 0.9481], ["O", 0.3845, 0.3676, 0.452], ["O", 0.0728, 0.1773, 0.8488], ["O", 0.6209, 0.1331, 0.9827], ["O", 0.5103, 0.8759, 0.6236], ["Sc", 0.1684, 0.0455, 0.8842], ["Sc", 0.3818, 0.276, 0.6819], ["Sc", 0.9309, 0.1305, 0.6936], ["O", 0.9849, 0.5688, 0.8828], ["Sc", 0.6035, 0.6367, 0.526], ["O", 0.0124, 0.1962, 0.7498], ["O", 0.3808, 0.721, 0.8027], ["O", 0.8252, 0.2826, 0.6964], ["O", 0.4368, 0.7289, 0.5495], ["Sc", 0.7636, 0.6518, 0.6089], ["O", 0.7482, 0.5401, 0.943], ["O", 0.2735, 0.9326, 0.6499], ["O", 0.0167, 0.2097, 0.6411], ["O", 0.532, 0.9866, 0.8918], ["O", 0.4677, 0.9413, 0.48], ["O", 0.3434, 0.4022, 0.7281], ["Sc", 0.546, 0.7273, 0.667], ["Sc", 0.2448, 0.7739, 0.8395], ["Sc", 0.6598, 0.3571, 0.8142], ["O", 0.6139, 0.1306, 0.4591], ["O", 0.9388, 0.5601, 0.7693], ["O", 0.8979, 0.5763, 0.6512], ["O", 0.2167, 0.1912, 0.7009], ["O", 0.7401, 0.7987, 0.6495], ["O", 0.5455, 0.2291, 0.8429], ["O", 0.8404, 0.7838, 0.7387], ["Sc", 0.2796, 0.6546, 0.5297], ["O", 0.5073, 0.5256, 0.4872], ["Sc", 0.3243, 0.5598, 0.6899], ["O", 0.8105, 0.7931, 0.8727], ["Sc", 0.2525, 0.2556, 0.9456], ["Sc", 0.338, 0.8205, 0.604], ["Sc", 0.3814, 0.3398, 0.52], ["Sc", 0.8339, 0.3868, 0.5357], ["Sc", 0.1788, 0.0893, 0.6457], ["O", 0.5444, 0.9822, 0.794], ["O", 0.6708, 0.7864, 0.563], ["O", 0.5116, 0.3133, 0.5677], ["Sc", 0.5429, 0.447, 0.7358], ["O", 0.8842, 0.3674, 0.9812], ["O", 0.1326, 0.5981, 0.4623], ["O", 0.7057, 0.524, 0.5568], ["O", 0.2906, 0.9309, 0.8644], ["Sc", 0.7712, 0.6288, 0.7756], ["O", 0.1157, 0.0519, 0.5842], ["O", 0.4426, 0.2487, 0.9529], ["O", 0.9041, 0.8584, 0.464], ["O", 0.2933, 0.2051, 0.886], ["Sc", 0.6935, 0.9538, 0.6136], ["O", 0.6921, 0.949, 0.4943]]}, "definitions": "The barrier for holes is the channel's valence edge less the insulator's, and that for electrons is the insulator's conduction edge less the channel's. By our own rule, the glass's valence edge passes over one filled level for every 20 anions, which in oxides usually puts it 0.2 to 0.7 eV under the highest, and with nitrogen can put it further. Its conduction edge passes over up to as many empty levels that are spread over fewer than ten atoms.", "run_times": ["r²SCAN and HSE06 on the channel's crystal in our DFT code (8 atoms): 40 s on 16 vCPUs (AMD EPYC).", "melt, quench and vibrations of the glass with PET-MAD, 6 runs (105 atoms): 959 to 2,937 s each on 4 vCPUs (AMD EPYC, Intel Xeon).", "r²SCAN relaxation of the glass in our DFT code, 6 runs (105 atoms): 75 to 466 s each on 16 vCPUs (AMD EPYC, Intel Xeon).", "levels of the glass in our DFT code, once with HSE06 and twice with dielectric-dependent PBE0, 6 runs (105 atoms): 253 to 497 s each on 16 vCPUs (AMD EPYC).", "melt and quench of the insulator on the channel with PET-MAD, 10 runs (229 atoms): 610 to 1,362 s each on 16 vCPUs (AMD EPYC, Intel Xeon).", "r²SCAN relaxation of the stack in our DFT code, 10 runs (229 atoms): 195 to 388 s each on 16 vCPUs (AMD EPYC, Intel Xeon)."]}